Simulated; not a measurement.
{"formula": "CsPO3", "space_group": "Pnma", "property": "dielectric response", "method": {"name": "r²SCAN perturbation theory, at 0 K", "program": "dft", "known_error": "In our tests against measurements, in r²SCAN, electronic permittivities of main-group and closed-shell compounds were typically 4% too high (65 crystals)."}, "notes": ["The indices and the reflectance, at normal incidence, hold well below the gap and above the vibrations, and the polarisability is by Clausius and Mossotti's relation. A single permittivity is a mean over directions, and the single index and the reflectance follow from the mean electronic permittivity. The principal indices are listed lowest first, and the birefringence is their spread.", "Tensors have x along a and y in the plane of a and b, and a Born tensor is that of the atom at its site's listed position, with a row for each direction of the field. An element's sites are numbered in the structure's order.", "The listed frequencies are harmonic, at Γ and transverse, with each degenerate set given once, and a negative one is imaginary. Stability away from Γ wasn't calculated.", "The remaining notes are on the crystal's structure and ground state.", "The gap in r²SCAN is typically 20 to 30% too narrow, by our tests."], "caution": "The crystal's structure or ground state is in some doubt; see the notes after the results.", "structure": {"cell": {"a": 4.588, "b": 6.522, "c": 13.247}, "sites": [["Cs", "4c", 0.2164, 0.25, 0.0969], ["P", "4c", 0.334, 0.25, 0.8219], ["O", "4c", 0.1724, 0.25, 0.7137], ["O", "8d", 0.2212, 0.5531, 0.3753]], "relaxed_in": "r²SCAN", "starting_structure": "a calculated one from the Materials Cloud three-dimensional crystals database, as copied in the data set Massive Atomic Diversity"}, "values": {"static_permittivity": null, "electronic_permittivity": 2.32, "ionic_permittivity": null, "refractive_index": 1.52, "principal_refractive_indices": [1.515, 1.524, 1.526], "birefringence": 0.012, "reflectance_below_the_gap": 0.043, "electronic_polarisability_Å3_per_formula_unit": 7.21, "static_permittivity_tensor": null, "electronic_permittivity_tensor": [[2.32, 0, 0], [0, 2.33, 0], [0, 0, 2.29]], "born_charges_e": [{"site": "Cs", "mean": 1.33, "tensor": [[1.33, 0, -0.01], [0, 1.44, 0], [-0.03, 0, 1.21]]}, {"site": "P", "mean": 3.37, "tensor": [[3.68, 0, 0.36], [0, 3.07, 0], [-0.49, 0, 3.35]]}, {"site": "O1", "mean": -1.77, "tensor": [[-2.57, 0, -1.18], [0, -0.89, 0], [-0.96, 0, -1.84]]}, {"site": "O2", "mean": -1.46, "tensor": [[-1.22, 0.08, 0], [0.09, -1.81, 0.29], [-0.15, 0.41, -1.36]]}], "infrared_active_frequencies_cm-1": [-41, 57, 62, 76, 97, 101, 209, 275, 279, 396, 443, 503, 530, 583, 626, 741, 861, 1007, 1076, 1144, 1250], "permittivity_that_each_adds": null, "other_optical_frequencies_cm-1": [-18, -9, 23, 38, 41, 44, 58, 61, 82, 91, 95, 95, 102, 123, 125, 200, 275, 282, 392, 394, 394, 419, 419, 449, 501, 530, 590, 622, 744, 861, 1021, 1132, 1143, 1241, 1247, 1255], "highest_polar_longitudinal_frequency_cm-1": 1308}, "ground_state": {"method": "r²SCAN", "program": "dft", "energy_above_hull_meV_per_atom": 13, "magnetic_order": "none"}, "notes_on_the_results": {"notes": ["The static permittivity is too unsure to count as a result. A vibration at Γ is imaginary, at 41i cm⁻¹, so in r²SCAN the crystal would distort, unless zero-point motion or heat holds it. The ions' response holds only at a minimum. Moving the atoms along the vibration at 41i cm⁻¹ would lower the space group to Pna2_1. From the electrons and the real vibrations alone, the static permittivity would be 5.39 along a, 5.21 along b and 6.14 along c, with a mean of 5.58.", "The lowest optical vibration's kinetic energy is 95% O, and the highest one's 54% O and 46% P.", "By site, the lowest vibration's kinetic energy is 58% O2 and 38% O1.", "The structure's symmetry forbids piezoelectricity.", "The remaining notes are on the crystal's structure and ground state.", "The crystal lies 13 meV per atom above another structure of this formula, one from the Materials Project in space group P2_1/c."]}, "run_times": {"this_property": ["r²SCAN DFPT Γ-point phonons, permittivity and Born charges with their ground state (20 atoms, 24 k-points, further k-points of its own for the field's response): 34 s on 16 vCPUs (AMD EPYC)."]}}